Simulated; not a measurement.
{"formula": "Sr8AgGa2", "space_group": "C2/m", "property": "electric field gradients and quadrupole couplings", "method": {"name": "r²SCAN", "program": "dft", "known_error": "In our tests on 74 crystals, 83 quadrupole couplings of various elements lay typically 10% from the measured ones, and within 25% four times in five, though small ones can be far off."}, "notes": ["The gradients are for atoms at rest. Vzz is the tensor's principal value of largest size. A coupling is the size of eQVzz/h, for the isotope's tabulated quadrupole moment Q (Stone, IAEA, INDC(NDS)-0833, 2021). A site's number counts its element's sites in the structure's order."], "caution": "Some of these results are doubtful; see the notes after them.", "values": {"sites": {"Sr1": {"Vzz_1e21_V_per_m2": 3.88, "asymmetry": 0.62, "isotope": "87Sr", "quadrupole_coupling_size_MHz": 28.6, "highest_NQR_line_MHz": 4.61}, "Sr2": {"Vzz_1e21_V_per_m2": 0.56, "asymmetry": 0.73, "isotope": "87Sr", "quadrupole_coupling_size_MHz": 4.12, "highest_NQR_line_MHz": 0.656}, "Sr3": {"Vzz_1e21_V_per_m2": 1.68, "asymmetry": 0.31, "isotope": "87Sr", "quadrupole_coupling_size_MHz": 12.4, "highest_NQR_line_MHz": 2.04}, "Sr4": {"Vzz_1e21_V_per_m2": -3.29, "asymmetry": 0.89, "isotope": "87Sr", "quadrupole_coupling_size_MHz": 24.3, "highest_NQR_line_MHz": 3.77}, "Ag": {"Vzz_1e21_V_per_m2": 3.92, "asymmetry": 0.81}, "Ga": {"Vzz_1e21_V_per_m2": -4.68, "asymmetry": 0.59, "Vzz_axis": "along b", "isotope": "69Ga", "quadrupole_coupling_size_MHz": 19.4, "highest_NQR_line_MHz": 10.2}}}, "structure": {"cell": {"a": 20.441, "b": 5.569, "c": 7.838, "beta": 106.62}, "sites": [["Sr", "4i", 0.0967, 0, 0.4458], ["Sr", "4i", 0.1693, 0, 0.9649], ["Sr", "4i", 0.2921, 0, 0.6792], ["Sr", "4i", 0.4632, 0, 0.2036], ["Ag", "2a", 0, 0, 0], ["Ga", "4i", 0.3139, 0, 0.2877]], "relaxed_in": "r²SCAN", "starting_structure": "a calculated one from the Alexandria database"}, "ground_state": {"method": "r²SCAN", "program": "dft", "energy_above_hull_meV_per_atom": 38, "magnetic_order": "none"}, "notes_on_the_results": {"notes": ["By Löwdin's projections, Ga's p orbital along the axis of Vzz holds 0.96 electrons, and the two across it 0.85 each on average. These counts move charge from anions to cations, so they compare only between sites with like neighbours, and to about 0.03 electron. In our tests an imbalance of under 0.2 electron followed the gradient poorly.", "At Sr1, Sr2, Sr3, Sr4 and Ag, a coarser mesh of k-points may change the gradient by up to a quarter, or by 0.04 × 10²¹ V/m² where it is small.", "Where the asymmetry is near 1, Vzz's sign and axis say little."]}, "run_times": {"this_property": ["r²SCAN single point with electric field gradients, 2 runs (11 atoms): 13 s (200 k-points) and 26 s (480 k-points) on 16 vCPUs (AMD EPYC).", "r²SCAN single point (11 atoms, 200 k-points): 16 s on 16 vCPUs (AMD EPYC).", "Together these used 15 vCPU-minutes."]}}